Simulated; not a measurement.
{"formula": "Ba2Pd6ZnGe", "space_group": "C2/m", "property": "plasma frequency and Fermi velocity", "method": {"name": "r²SCAN", "program": "The DFT code and BoltzTraP2 26.3.1", "known_error": "In our tests on 28 metals, its plasma frequencies missed the measured ones by 13% in the median and were mostly too high, most of all in the magnets Fe and FeSn, at 1.7 and 2.6 times the measured."}, "notes": ["BoltzTraP2 interpolated the bands from 694 irreducible k-points. The sums over the Fermi surface are at 300 K, without spin–orbit coupling. The plasma frequency is Drude's, unscreened. All electrons are taken to have one mean free path λ, which isn't calculated. Correlations that make electrons heavier are left out."], "structure": {"cell": {"a": 12.228, "b": 5.687, "c": 8.254, "beta": 130.84}, "sites": [["Ba", "4i", 0.2579, 0, 0.806], ["Pd", "4i", 0.249, 0, 0.3813], ["Pd", "8j", 0.0233, 0.2429, 0.2839], ["Zn", "2a", 0, 0, 0], ["Ge", "2d", 0, 0.5, 0.5]], "relaxed_in": "r²SCAN", "starting_structure": "a calculated one from the Alexandria database"}, "values": {"plasma_frequency_eV": 2.81, "rms_fermi_velocity_1e5_m_per_s": 4.76, "resistivity_times_mean_free_path_1e-16_ohm_m2": 31.3, "lowest_plasma_frequency_eV": 2.42, "highest_plasma_frequency_eV": 3.06, "resistivity_times_mean_free_path_along_best_axis_1e-16_ohm_m2": 26.2, "resistivity_times_mean_free_path_along_worst_axis_1e-16_ohm_m2": 40.7}, "ground_state": {"method": "r²SCAN", "program": "dft", "energy_above_hull_meV_per_atom": 58, "magnetic_order": "none"}, "notes_on_the_results": {"notes": ["The plasma frequency is 3.06 eV at 7° from [10−1], 2.91 along b and 2.42 at 21° from [101], with a root mean square of 2.81. On their own k-mesh, these sums have 0.29 states per eV and atom at the Fermi level.", "The resistivity times λ is 26.2 × 10⁻¹⁶ Ω m² at 7° from [10−1], 30.2 along b and 40.7 at 21° from [101], with a harmonic mean of 31.3."]}, "run_times": {"this_property": ["r²SCAN single point with band energies, 5 runs (10 atoms, 240 k-points): from 12 s (bands at 106 k-points) to 40 s (bands at 320 k-points) on 16 vCPUs, summing to 2.3 min.", "BoltzTraP2, band interpolation and Boltzmann transport, 3 runs (10 atoms, 4 bands): from 4 s (106 irreducible k-points) to 6 s (694 irreducible k-points) on 4 vCPUs (AMD EPYC), summing to 15 s.", "Together these used 38 vCPU-minutes."]}}